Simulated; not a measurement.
{"formula": "Ba4PtO6", "space_group": "R-3c", "property": "barrier to an ion's migration", "of": {"ion": "Ba", "charge": 2, "mechanism": "vacancy", "path": "the easiest"}, "method": {"name": "r²SCAN in a supercell, on paths from nudged elastic bands in the learned potential PET-MAD", "program": "The DFT code, with UPET 0.3.1 and ASE 3.30 for the paths", "known_error": "For doubly charged ions in crystals without moments we have compared only four barriers with measurements, which plain r²SCAN missed by 0.1 to 0.3 eV, three of them too low."}, "notes": ["The barrier is the least energy, above the lowest form of one isolated vacancy, at which the hops that were found join into an endless path. The energy to make the vacancy, its binding to other defects, and zero-point motion are left out.", "The supercell has 66 atoms and repeats every 10.2 Å, with the crystal's lattice held. The vacancy is made by removing Ba²⁺, against a uniform background charge, so no polaron goes with it.", "The potential's own figures and the size corrections come from structures that the learned potential PET-MAD relaxed and DFT didn't. The potential was trained on r²SCAN, and has no notion of charge.", "Each energy has its own size correction, for the strain between the defect and its periodic copies, which the potential finds in a cell of 198 atoms. By a sum over point charges, the charge's interaction with its copies makes the barrier too high by about 0.7 eV divided by the static permittivity, which wasn't calculated.", "An element's sites are numbered in the order in which the structure lists them.", "The search follows a limited number of forms and hops, and can miss a lower path.", "Fixed settings of the search for hops, unless a run says otherwise: BFGS relaxes the defect's forms to 0.015 eV/Å or for 150 steps, whichever comes first. Each hop is first relaxed halfway along, in up to 5 of the roomiest ways past the atoms in between. Only hops that may bear on a barrier, and a few more, get a band, by one of those ways. Another way gets one only if its middle lies below that band's top, so a lower way can be missed. A band starts with 5 to 9 images between its ends, and has springs of 1 eV/Å² and the improved tangent. FIRE moves it to 0.3 eV/Å or for 25 steps, and then, with its top image climbing and looser limits for the others, to 0.04 eV/Å or for 80 steps. A band that passes a resting place is split there. A top image that hasn't settled is then moved on its own, by BFGS. A hop is given up if its ends relax to other places, if over 0.12 eV/Å is left on its top image, or if an atom jumps over 2.2 Å between images. In a larger cell BFGS relaxes each form and saddle to 0.01 eV/Å or for 110 steps, with a saddle kept from moving along its unstable mode, or along its band if none is found. It counts as lost there if its fastest atom's distance to one of its 4 nearest neighbours changes by over 0.3 Å. Any band still running 120 minutes into the search is stopped, and so is any relaxation at 180 minutes.", "Fixed settings of the denser bands in PET-MAD: up to 12 hops that still have no saddle, and may decide the easiest path or the barrier that was asked for, get such bands from two starts, and keep the lower. Those have 7 to 35 images between their ends, whatever number the run has set, and springs of 5 eV/Å². FIRE moves them whole for up to 250 steps, and only then do their top images climb, by BFGS. They are given up 220 minutes into the search, and in this potential the search's other two limits on time are 180 minutes longer than usual.", "Fixed settings of DFT's correction of a hop: it takes up to 10 quasi-Newton steps, which start from the potential's force constants and move no atom over 0.2 Å. They end once the next is predicted to change the energy by under 0.02 eV, or 0.06 after the last that is allowed, and that change is added. A saddle whose first forces reach 0.15 eV/Å (rms) is also tested by a step off it, if any step is left.", "The values leave out spin–orbit coupling.", "The remaining notes are on the crystal's structure and ground state.", "In our tests on compounds of Rh, Ir, Pd, Pt or Au with oxygen or a halogen, the gap in r²SCAN was typically 30 to 50% narrower than HSE06's, which may itself be too wide."], "structure": {"cell": {"a": 10.244, "c": 12.706}, "sites": [["Ba", "6a", 0, 0, 0.25], ["Ba", "18e", 0.3689, 0, 0.25], ["Pt", "6b", 0, 0, 0], ["O", "36f", 0.0217, 0.1769, 0.4057]], "relaxed_in": "r²SCAN", "starting_structure": "a measured one from the Crystallography Open Database"}, "values": {"barrier_eV": 1.32, "path_crosses_the_crystal": "in all three directions", "hops_calculated_in_DFT": [{"between": "Ba1 and Ba2", "length_Å": 3.88, "saddle_above_the_lowest_form_eV": 1.32}], "neighbours_of_the_moving_ion": {"at_the_limiting_saddle": "4 O at 2.43 to 2.77 Å and 2 Pt at 3.21 to 3.59 Å", "nearest_other_atom_there": "O at 3.28 Å", "nearest_O_there_had_they_not_moved": "2.21 to 2.85 Å", "nearest_O_when_it_is_on_its_lattice_site": "8 at 2.73 to 2.87 Å"}, "size_correction_in_the_barrier_eV": -0.08, "by_the_learned_potential_alone": {"barrier_eV": 1.36, "energies_along_the_limiting_hop_without_size_correction_eV": [0.0, 0.22, 0.81, 1.23, 1.3, 1.37, 1.44, 1.15, 0.96], "limiting_hop_bows_by_Å": 0.5}}, "ground_state": {"method": "r²SCAN", "program": "dft", "energy_above_hull_meV_per_atom": 0, "magnetic_order": "none"}, "notes_on_the_results": {"notes": ["As the potential relaxes it, without DFT, the vacancy is lowest at Ba1. It is 0.94 eV higher at Ba2.", "On the potential's vacancy and saddle, r²SCAN found forces of 0.20 eV/Å (rms). Relaxing them in r²SCAN moved atoms by up to 0.04 Å. That took 1 step for the vacancy and 1 step for the saddle.", "Of 6 candidate hops, the potential has a finished band for 1. The search dropped 1 of the 6 beforehand, for lying over about 5 eV halfway or for sliding to another resting place. Those with no finished band include one from Ba1 to Ba2, of 3.78 Å along a, whose roughly relaxed middle lies at 2.07 eV.", "In the supercell the potential has 1.44 eV for the saddle that limits its own easiest path, and on the same structures, with no atom moved, a second potential, PET-OMat, has 1.59 eV."]}, "run_times": {"this_property": ["The learned potential PET-MAD, relaxations and nudged elastic bands for a vacancy's hops, then single points of the smaller cell in PET-OMat (65 atoms, at least 1 path, minima and saddles relaxed again with 197 atoms): 9.2 min on 16 vCPUs (AMD EPYC).", "The learned potential PET-MAD, finite-difference Hessian to precondition DFT's steps, 2 runs (65 atoms): 51 to 59 s each on 4 vCPUs (AMD EPYC).", "r²SCAN single point, 5 runs (65 atoms, 1 k-point, charged cell): 23 to 28 s each on 4 vCPUs, summing to 2.1 min.", "Together these used 2.7 vCPU-hours."]}}